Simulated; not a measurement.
{"formula": "GeSiSe3", "space_group": "C2/m", "property": "infrared spectrum", "method": {"name": "r²SCAN+rVV10, from the harmonic vibrations at Γ and the Born charges, with the response to a field in r²SCAN", "program": "dft", "known_error": "In our tests of r²SCAN on 200 measured infrared and Raman lines of 41 crystals, half of the frequencies were within 1.6% and nine in ten within 7%, soft ones worst, but no intensity was compared with a measurement."}, "notes": ["By symmetry, the optical modes are 10Ag + 5Bg, seen in Raman spectra alone; and 4Au + 8Bu, seen in infrared spectra alone.", "Only a few kinds of bond are examined in naming a mode's motion, so it may also stretch others.", "The lines are at their harmonic, transverse frequencies. Stability away from Γ wasn't calculated. Intensities are areas, averaged over directions and for a mole of the formula as it's written. A relative one has the largest as 100, and is null where symmetry forbids the line. Brackets give the direction of the field that is absorbed. Only the main shares of the kinetic energy are given."], "caution": "The crystal's structure or ground state is in some doubt; see the notes after the results.", "structure": {"cell": {"a": 11.943, "b": 3.627, "c": 11.646, "beta": 91.08}, "sites": [["Ge", "4i", 0.101, 0, 0.1245], ["Si", "4i", 0.3911, 0, 0.296], ["Se", "4i", 0.1478, 0, 0.5868], ["Se", "4i", 0.312, 0, 0.1205], ["Se", "4i", 0.4155, 0, 0.7193]], "relaxed_in": "r²SCAN+rVV10", "starting_structure": "a calculated one from the Alexandria database"}, "values": {"infrared_active_lines": 12, "strongest_line_cm-1": 328, "its_intensity_km_per_mol": 421, "total_intensity_km_per_mol": 1375, "highest_polar_longitudinal_frequency_cm-1": 496, "lines": [{"frequency_cm-1": 34, "symmetry": "Bg", "relative_intensity": null, "raman_active": true, "kinetic_energy": "Se 65%, Ge 27%"}, {"frequency_cm-1": 38, "symmetry": "Ag", "relative_intensity": null, "raman_active": true, "kinetic_energy": "Se 69%, Ge 22%"}, {"frequency_cm-1": 44, "symmetry": "Ag", "relative_intensity": null, "raman_active": true, "kinetic_energy": "Se 61%, Ge 34%"}, {"frequency_cm-1": 61, "symmetry": "Bg", "relative_intensity": null, "raman_active": true, "kinetic_energy": "Se 83%, Ge 16%"}, {"frequency_cm-1": 65, "symmetry": "Au (∥ b)", "relative_intensity": 0, "raman_active": false, "kinetic_energy": "Se 85%"}, {"frequency_cm-1": 69, "symmetry": "Bu (⊥ b)", "relative_intensity": 2, "raman_active": false, "kinetic_energy": "Se 77%, Ge 21%"}, {"frequency_cm-1": 73, "symmetry": "Ag", "relative_intensity": null, "raman_active": true, "kinetic_energy": "Se 83%"}, {"frequency_cm-1": 87, "symmetry": "Au (∥ b)", "relative_intensity": 0, "raman_active": false, "kinetic_energy": "Se 66%, Ge 20%"}, {"frequency_cm-1": 95, "symmetry": "Bg", "relative_intensity": null, "raman_active": true, "kinetic_energy": "Se 73%"}, {"frequency_cm-1": 101, "symmetry": "Bu (⊥ b)", "relative_intensity": 3, "raman_active": false, "kinetic_energy": "Se 69%, Ge 27%"}, {"frequency_cm-1": 111, "symmetry": "Ag", "relative_intensity": null, "raman_active": true, "kinetic_energy": "Se 73%, Ge 23%"}, {"frequency_cm-1": 157, "symmetry": "Bu (⊥ b)", "relative_intensity": 2, "raman_active": false, "kinetic_energy": "Se 84%"}, {"frequency_cm-1": 157, "symmetry": "Ag", "relative_intensity": null, "raman_active": true, "kinetic_energy": "Se 85%"}, {"frequency_cm-1": 170, "symmetry": "Bg", "relative_intensity": null, "raman_active": true, "kinetic_energy": "Se 56%, Ge 44%"}, {"frequency_cm-1": 171, "symmetry": "Au (∥ b)", "relative_intensity": 31, "raman_active": false, "kinetic_energy": "Se 56%, Ge 43%"}, {"frequency_cm-1": 185, "symmetry": "Ag", "relative_intensity": null, "raman_active": true, "kinetic_energy": "Se 51%, Ge 48%"}, {"frequency_cm-1": 186, "symmetry": "Bu (⊥ b)", "relative_intensity": 27, "raman_active": false, "kinetic_energy": "Se 54%, Ge 46%"}, {"frequency_cm-1": 217, "symmetry": "Bu (⊥ b)", "relative_intensity": 12, "raman_active": false, "kinetic_energy": "Se 92%"}, {"frequency_cm-1": 220, "symmetry": "Ag", "relative_intensity": null, "raman_active": true, "kinetic_energy": "Se 85%, Ge 15%"}, {"frequency_cm-1": 229, "symmetry": "Ag", "relative_intensity": null, "raman_active": true, "kinetic_energy": "Se 60%, Ge 39%"}, {"frequency_cm-1": 230, "symmetry": "Bu (⊥ b)", "relative_intensity": 18, "raman_active": false, "kinetic_energy": "Se 51%, Ge 48%"}, {"frequency_cm-1": 328, "symmetry": "Au (∥ b)", "relative_intensity": 100, "raman_active": false, "kinetic_energy": "Si 78%, Se 22%", "motion": "stretches Si–Se"}, {"frequency_cm-1": 330, "symmetry": "Bg", "relative_intensity": null, "raman_active": true, "kinetic_energy": "Si 78%, Se 22%", "motion": "stretches Si–Se"}, {"frequency_cm-1": 390, "symmetry": "Ag", "relative_intensity": null, "raman_active": true, "kinetic_energy": "Si 80%, Se 19%", "motion": "stretches Si–Se"}, {"frequency_cm-1": 392, "symmetry": "Bu (⊥ b)", "relative_intensity": 79, "raman_active": false, "kinetic_energy": "Si 81%, Se 18%", "motion": "stretches Si–Se"}, {"frequency_cm-1": 481, "symmetry": "Bu (⊥ b)", "relative_intensity": 51, "raman_active": false, "kinetic_energy": "Si 85%, Se 15%", "motion": "stretches Si–Se"}, {"frequency_cm-1": 492, "symmetry": "Ag", "relative_intensity": null, "raman_active": true, "kinetic_energy": "Si 84%, Se 16%", "motion": "stretches Si–Se"}]}, "ground_state": {"method": "r²SCAN+rVV10", "program": "dft", "energy_above_hull_meV_per_atom": 63, "magnetic_order": "none"}, "notes_on_the_results": {"notes": ["The Born charges, as means over directions and each element's atoms, are 2.13 for Ge, 2.68 for Si and −1.60 for Se. A line's dipole needn't follow from the mean Born charges, since their principal values run from 1.38 to 2.58 for Ge, from 1.86 to 3.11 for Si and from −3.05 to −0.61 for Se.", "The remaining notes are on the crystal's structure and ground state.", "At its size, the gap in r²SCAN+rVV10 is typically 20 to 40% too narrow, by our tests, and can be under half the real one."]}, "run_times": {"this_property": ["r²SCAN+rVV10 finite-difference Γ-point phonons with their ground state (10 atoms, 96 k-points): 1.9 min on 16 vCPUs (AMD EPYC).", "r²SCAN DFPT permittivity and Born charges with their ground state (10 atoms, 96 k-points, 324-point k-mesh for the density and further k-points of its own for the field's response): 94 s on 16 vCPUs (AMD EPYC).", "Together these used 55 vCPU-minutes."]}}